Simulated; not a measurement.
{"formula": "La2Zn3Ge4", "space_group": "Cmce", "property": "plasma frequency and Fermi velocity", "method": {"name": "r²SCAN", "program": "The DFT code and BoltzTraP2 26.3.1", "known_error": "In our tests on 28 metals, its plasma frequencies missed the measured ones by 13% in the median and were mostly too high, most of all in the magnets Fe and FeSn, at 1.7 and 2.6 times the measured."}, "notes": ["BoltzTraP2 interpolated the bands from 662 irreducible k-points. The sums over the Fermi surface are at 300 K, without spin–orbit coupling. The plasma frequency is Drude's, unscreened. All electrons are taken to have one mean free path λ, which isn't calculated. Correlations that make electrons heavier are left out."], "values": {"plasma_frequency_eV": 3.86, "rms_fermi_velocity_1e5_m_per_s": 5.62, "resistivity_times_mean_free_path_1e-16_ohm_m2": 20.2, "lowest_plasma_frequency_eV": 2.48, "highest_plasma_frequency_eV": 5.25, "resistivity_times_mean_free_path_along_best_axis_1e-16_ohm_m2": 11.7, "resistivity_times_mean_free_path_along_worst_axis_1e-16_ohm_m2": 42.0}, "structure": {"cell": {"a": 5.909, "b": 15.587, "c": 7.966}, "sites": [["La", "8f", 0, 0.1167, 0.4182], ["Zn", "4a", 0, 0, 0], ["Zn", "8e", 0.25, 0.2883, 0.25], ["Ge", "8e", 0.25, 0.4502, 0.25], ["Ge", "8f", 0, 0.1912, 0.0534]], "relaxed_in": "r²SCAN", "starting_structure": "a calculated one from the Alexandria database"}, "ground_state": {"method": "r²SCAN", "program": "dft", "energy_above_hull_meV_per_atom": 90, "magnetic_order": "none"}, "notes_on_the_results": {"notes": ["The plasma frequency is 5.25 eV along a, 3.32 along c and 2.48 along b, with a root mean square of 3.86. On their own k-mesh, these sums have 0.37 states per eV and atom at the Fermi level.", "The resistivity times λ is 11.7 × 10⁻¹⁶ Ω m² along a, 25.4 along c and 42.0 along b, with a harmonic mean of 20.2."]}, "run_times": {"this_property": ["r²SCAN single point with band energies, 7 runs (18 atoms, 120 k-points): from 15 s (bands at 50 k-points) to 69 s (bands at 662 k-points) on 16 vCPUs, summing to 4.7 min.", "BoltzTraP2, band interpolation and Boltzmann transport, 4 runs (18 atoms): from 2 s (6 bands, 50 irreducible k-points) to 5 s (9 bands, 662 irreducible k-points) on 4 vCPUs (AMD EPYC), summing to 14 s.", "Together these used 76 vCPU-minutes."]}}